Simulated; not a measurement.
{"formula": "TlAcTa2O7", "space_group": "P4/mmm", "property": "refractive index and optical absorption", "method": {"name": "r²SCAN by independent particles, moved to HSE06's gap, without excitons, local fields, phonons or spin–orbit coupling", "program": "dft", "known_error": "In our tests on 54 crystals with direct gaps over 1.2 eV, it missed the refractive index measured below the gap by 3% on average, while Abbe numbers were about a quarter too high, and absorption near the edge was often only half the measured."}, "notes": ["If p, d or f levels of Tl form a band edge, spin–orbit coupling mixes them, which can brighten a weak or forbidden transition, though not one that parity forbids, and can shrink the spread between polarisations.", "The onsets share the error of HSE06's gap. In our tests on 25 oxides of early transition metals to which it gave 2 to 4 eV, HSE06 missed the measured gap, mostly an edge of absorption, by 0.4 eV on average, and was usually too wide.", "The remaining notes are on the crystal's structure and ground state.", "The gap in r²SCAN is typically 20 to 30% too narrow, by our tests."], "caution": "Some of these results are doubtful; see the notes after them.", "structure": {"cell": {"a": 3.89, "c": 11.292}, "sites": [["Tl", "1a", 0, 0, 0], ["Ac", "1b", 0, 0, 0.5], ["Ta", "2h", 0.5, 0.5, 0.2902], ["O", "1d", 0.5, 0.5, 0.5], ["O", "2h", 0.5, 0.5, 0.1325], ["O", "4i", 0, 0.5, 0.3276]], "relaxed_in": "r²SCAN", "starting_structure": "a calculated one from the Alexandria database"}, "values": {"refractive_index_at_long_wavelengths": 2.05, "electronic_permittivity": 4.22, "refractive_index_at_589_nm": 2.1, "refractive_index_at_589_nm_by_polarisation": {"across c": 2.08, "along c": 2.14}, "birefringence_at_long_wavelengths": 0.057, "birefringence_at_589_nm": 0.058, "abbe_number": 34, "onset_of_direct_absorption_at_1_per_μm_eV": 4.97, "onset_above_band_gap_eV": 1.24, "onset_of_direct_absorption_at_10_per_μm_eV": 5.57, "direct_absorption_at_589_nm_per_μm": 0, "efficiency_of_an_ideal_solar_cell_0.5_μm_thick_by_direct_absorption_percent": 0.0}, "ground_state": {"method": "r²SCAN", "program": "dft", "energy_above_hull_meV_per_atom": 41, "magnetic_order": "none"}, "notes_on_the_results": {"notes": ["Every transition is moved up by 1.01 eV, which makes the least direct gap 4.08 eV, as in HSE06. The band gap in HSE06 is 3.73 eV, and without phonons nothing is absorbed between the two.", "The transition across r²SCAN's least direct gap, at Z, is forbidden or nearly so: its Kane energy 2|p|²/m is under 0.01 eV. The first transition at that point whose mean Kane energy is 1 eV or more lies 0.92 eV higher.", "Direct absorption that is under 1 per μm, but can still matter in a thick piece, begins at the least direct gap of 4.08 eV.", "Some polarisation reaches 1 per μm at 4.96 eV, and at 5.21 eV all of them do, a spread of 0.26 eV. By axis, it is first reached at 4.96 eV across c and 5.21 eV along c.", "Up to 11 eV, the mean ε₂, smoothed by 0.1 eV, has peaks of 6.5 at 6.9 eV, 6.3 at 8.1 eV and 5.9 at 10.6 eV.", "Spin–orbit coupling, which is left out, narrows the least direct gap by 0.10 eV, and may move the onsets by as much."]}, "run_times": {"this_property": ["HSE06 single point with band energies (11 atoms, 50 k-points, bands at 4 k-points): 16 s on 16 vCPUs (Intel Xeon).", "r²SCAN single point with independent-particle optics, 2 runs (11 atoms, 100 k-points): 23 s (1 k-point for the optics, 41 empty bands) and 3.6 min (58 empty bands, k·p interpolation between the k-points) on 4 vCPUs (Intel Xeon).", "Together these used 20 vCPU-minutes."]}}